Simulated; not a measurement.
{"material": "Al(111) on ZrO₂(001) (baddeleyite structure)", "family": "metal films on ceramics with which they would react", "design": {"metal": "Al(111)", "substrate": "ZrO2(001)"}, "interface": "Al(111) on ZrO₂(001) (baddeleyite structure)", "metal_structure": "fcc", "model": "A clean film on a clean face, at 0 K. It is strained to a common cell with at least six of its atoms to a layer, and never to a smaller one or a multiple of that, even where the two lattices match, so it usually meets the face at many different sites. The work of adhesion is the work to part them, or twice the metal's surface energy if that is less. The contact angle follows from it by the Young–Dupré equation.", "method": "r²SCAN+rVV10 with PAW at 450 eV, in the DFT code. The learned potential PET-MAD searched for the face's reconstruction and the film's placing, and DFT relaxed the lowest that it found, with the ceramic's lower half held and the film's outer layers rigid. There is no dipole correction. Each material's crystal and surface energy, and an insulator's band edges, were calculated once beforehand, and aren't among this design's timed runs.", "check_against_measurements": {"summary": "This method failed its check. On 45 pairs that would react, changes in the work of adhesion were 1.3 J/m² from those of liquid drops, mostly read at second hand, where 0.45 was allowed and predicting none gives 0.94. Under half of the large changes had the right sign. The drops' works were divided by 0.78, for temperature. A real drop lies on the products of its reaction, while this film lies on the unreacted crystal. The angle was not scored, and the height and any barrier are unchecked.", "properties": {}}, "warnings": ["A barrier below about 1 eV may be no barrier at all, since r²SCAN's Fermi level stops near its own conduction edge, which lies up to 0.8 eV below HSE06's."], "work_of_adhesion_J_per_m2": 1.21, "work_to_part_J_per_m2": 1.21, "work_to_part_before_sides_relax_J_per_m2": 1.78, "work_to_part_by_PET_MAD_J_per_m2": 1.01, "given_back_as_sides_relax_J_per_m2": {"film": 0.18, "ceramic": 0.38}, "contact_angle_degrees": 80, "metal_surface_energy_J_per_m2": 1.03, "ceramic_surface_energy_mean_of_both_faces_J_per_m2": 1.85, "first_layer_above_highest_ceramic_atom_angstrom": 1.73, "first_layer_to_nearest_ceramic_atom": {"Al–O": {"least_angstrom": 1.8, "mean_angstrom": 2.5, "film_atoms": 15, "film_atoms_near_the_least": 7, "near_means_within_angstrom": 0.35}, "Al–Zr": {"least_angstrom": 2.97, "mean_angstrom": 3.22, "film_atoms": 15, "film_atoms_near_the_least": 11, "near_means_within_angstrom": 0.35}}, "in_the_top_angstrom_of_a_cell_of_the_bare_face": "2 O and 1 Zr", "area_angstrom2": 107.4, "film_principal_strains": [0.0415, -0.0026], "angle_as_laid_between_film_shortest_in_plane_bond_and_face_shortest_repeat_degrees": 14.3, "k_mesh": [3, 3, 1], "electron_barrier_with_HSE06_edges_eV": 0.87, "ceramic_HSE06_gap_on_its_mesh_eV": 5.23, "barrier_range_over_the_middle_atoms_eV": 0.55, "barrier_definition": "The bulk's HSE06 conduction edge, lined up on the electrostatic potential at the slab's middle atoms, less the slab's r²SCAN+rVV10 Fermi level. The range is the span of those atoms' line-ups. That span is between single sites of a thin, relaxed slab, and isn't the mean's error. In 173 test designs the innermost atoms alone moved the mean by at most about 0.25 eV.", "bulk_HSE06_and_r2SCAN_edges_seconds_on_16_CPUs": 103, "crystals": ["ZrO₂ is indexed in P21/c, with a = 5.131 Å, b = 5.232 Å, c = 5.290 Å, β = 99.2°, as DFT relaxed it."], "structure_relaxed_by_PET_MAD": {"cell_angstrom": [[10.261, 0.0, 0.0], [0.0, 10.465, 0.0], [0.0, 0.0, 29.923]], "elements": ["O", "O", "O", "O", "O", "O", "O", "O", "Zr", "Zr", "Zr", "Zr", "Zr", "Zr", "Zr", "Zr", "O", "O", "O", "O", "O", "O", "O", "O", "O", "O", "O", "O", "O", "O", "O", "O", "Zr", "Zr", "Zr", "Zr", "Zr", "Zr", "Zr", "Zr", "O", "O", "O", "O", "O", "O", "O", "O", "O", "O", "O", "O", "O", "O", "O", "O", "Zr", "Zr", "Zr", "Zr", "Zr", "Zr", "Zr", "Zr", "O", "O", "O", "O", "O", "O", "O", "O", "O", "O", "O", "O", "O", "O", "O", "O", "Zr", "Zr", "Zr", "Zr", "Zr", "Zr", "Zr", "Zr", "O", "O", "O", "O", "O", "O", "O", "O", "Al", "Al", "Al", "Al", "Al", "Al", "Al", "Al", "Al", "Al", "Al", "Al", "Al", "Al", "Al", "Al", "Al", "Al", "Al", "Al", "Al", "Al", "Al", "Al", "Al", "Al", "Al", "Al", "Al", "Al", "Al", "Al", "Al", "Al", "Al", "Al", "Al", "Al", "Al", "Al", "Al", "Al", "Al", "Al", "Al", "Al", "Al", "Al", "Al", "Al", "Al", "Al", "Al", "Al", "Al", "Al", "Al", "Al", "Al", "Al"], "positions_angstrom": [[1.502, 1.522, 5.5], [1.502, 6.755, 5.5], [6.633, 1.522, 5.5], [6.633, 6.755, 5.5], [3.831, 4.196, 5.853], [3.831, 9.428, 5.853], [8.961, 4.196, 5.853], [8.961, 9.428, 5.853], [0.28, 0.241, 6.418], [0.28, 5.473, 6.418], [5.411, 0.241, 6.418], [5.411, 5.473, 6.418], [2.656, 2.786, 6.655], [2.656, 8.018, 6.655], [7.787, 2.786, 6.655], [7.787, 8.018, 6.655], [4.166, 1.551, 7.164], [4.166, 6.784, 7.164], [9.296, 1.551, 7.164], [9.296, 6.784, 7.164], [1.073, 3.913, 7.59], [1.073, 9.145, 7.59], [6.204, 3.913, 7.59], [6.204, 9.145, 7.59], [1.43, 1.223, 8.071], [1.43, 6.456, 8.071], [6.561, 1.223, 8.071], [6.561, 6.456, 8.071], [3.413, 3.55, 8.598], [3.413, 8.782, 8.598], [8.543, 3.55, 8.598], [8.543, 8.782, 8.598], [5.085, 2.394, 9.004], [5.085, 7.626, 9.004], [10.216, 2.394, 9.004], [10.216, 7.626, 9.004], [2.214, 4.996, 9.369], [2.214, 10.229, 9.369], [7.345, 4.996, 9.369], [7.345, 10.229, 9.369], [3.872, 0.945, 9.763], [3.872, 6.177, 9.763], [9.002, 0.945, 9.763], [9.002, 6.177, 9.763], [0.624, 3.881, 10.402], [0.624, 9.114, 10.402], [5.754, 3.881, 10.402], [5.754, 9.114, 10.402], [1.076, 1.332, 10.732], [1.073, 6.563, 10.75], [6.22, 1.333, 10.738], [6.24, 6.575, 10.735], [2.986, 4.291, 11.306], [2.986, 9.522, 11.273], [8.103, 4.296, 11.297], [8.125, 9.508, 11.282], [4.674, 0.172, 11.626], [4.656, 5.469, 11.638], [9.771, 0.229, 11.65], [9.755, 5.479, 11.662], [1.74, 2.862, 12.013], [1.748, 8.092, 12.023], [6.874, 2.853, 12.034], [6.936, 8.066, 12.06], [3.417, 1.612, 12.418], [3.483, 6.971, 12.353], [8.575, 1.71, 12.449], [8.606, 6.91, 12.556], [0.236, 4.009, 12.974], [0.267, 9.242, 13.006], [5.3, 3.927, 13.02], [5.435, 9.194, 13.008], [0.684, 1.366, 13.432], [0.702, 6.593, 13.527], [5.854, 1.278, 13.467], [5.808, 6.474, 13.418], [2.525, 3.504, 13.99], [2.65, 8.864, 13.901], [7.683, 3.664, 13.949], [7.864, 8.945, 13.953], [4.174, 2.366, 14.204], [4.225, 7.65, 14.24], [9.372, 2.567, 14.243], [9.377, 7.673, 14.462], [1.507, 5.106, 14.723], [1.493, 10.327, 14.58], [6.388, 4.954, 14.734], [6.639, 10.268, 14.734], [3.35, 0.763, 15.212], [3.265, 6.089, 14.972], [8.361, 1.075, 15.24], [7.954, 6.289, 15.233], [5.086, 3.528, 15.611], [5.43, 8.775, 15.535], [-0.124, 4.001, 15.516], [0.177, 9.175, 15.571], [12.598, 4.879, 17.67], [9.865, 4.003, 17.324], [17.47, 3.635, 17.759], [14.789, 3.22, 17.374], [13.078, 7.852, 17.714], [10.585, 6.754, 17.387], [7.845, 6.343, 17.086], [15.386, 5.898, 17.665], [13.617, 10.886, 17.064], [10.87, 9.562, 17.355], [8.145, 9.024, 17.682], [15.651, 8.642, 17.354], [11.358, 1.778, 17.542], [8.664, 11.643, 17.086], [16.306, 11.328, 17.639], [14.06, 4.439, 19.881], [11.293, 3.695, 19.801], [8.611, 3.026, 19.904], [16.038, 2.406, 19.864], [14.712, 7.303, 19.882], [11.974, 6.504, 19.861], [9.247, 5.798, 19.705], [16.796, 5.197, 19.892], [15.345, 10.05, 19.839], [12.627, 9.37, 19.882], [9.92, 8.554, 19.771], [17.417, 7.913, 19.868], [13.317, 12.119, 19.674], [10.547, 11.332, 19.884], [7.825, 10.763, 19.827], [15.615, 3.957, 22.119], [12.879, 3.259, 22.119], [10.142, 2.561, 22.119], [7.406, 1.864, 22.119], [16.299, 6.747, 22.119], [13.563, 6.05, 22.119], [10.826, 5.352, 22.119], [8.09, 4.654, 22.119], [16.983, 9.538, 22.119], [14.247, 8.84, 22.119], [11.511, 8.143, 22.119], [8.774, 7.445, 22.119], [14.931, 11.631, 22.119], [12.195, 10.933, 22.119], [9.458, 10.236, 22.119], [12.423, 4.887, 24.423], [9.686, 4.189, 24.423], [17.211, 3.492, 24.423], [14.475, 2.794, 24.423], [13.107, 7.678, 24.423], [10.37, 6.98, 24.423], [7.634, 6.282, 24.423], [15.159, 5.584, 24.423], [13.791, 10.468, 24.423], [11.054, 9.77, 24.423], [8.318, 9.073, 24.423], [15.843, 8.375, 24.423], [11.739, 2.096, 24.423], [9.002, 11.863, 24.423], [16.527, 11.166, 24.423]]}, "structure_relaxed_by_DFT": {"cell_angstrom": [[10.261, 0.0, 0.0], [0.0, 10.465, 0.0], [0.0, 0.0, 29.923]], "elements": ["O", "O", "O", "O", "O", "O", "O", "O", "Zr", "Zr", "Zr", "Zr", "Zr", "Zr", "Zr", "Zr", "O", "O", "O", "O", "O", "O", "O", "O", "O", "O", "O", "O", "O", "O", "O", "O", "Zr", "Zr", "Zr", "Zr", "Zr", "Zr", "Zr", "Zr", "O", "O", "O", "O", "O", "O", "O", "O", "O", "O", "O", "O", "O", "O", "O", "O", "Zr", "Zr", "Zr", "Zr", "Zr", "Zr", "Zr", "Zr", "O", "O", "O", "O", "O", "O", "O", "O", "O", "O", "O", "O", "O", "O", "O", "O", "Zr", "Zr", "Zr", "Zr", "Zr", "Zr", "Zr", "Zr", "O", "O", "O", "O", "O", "O", "O", "O", "Al", "Al", "Al", "Al", "Al", "Al", "Al", "Al", "Al", "Al", "Al", "Al", "Al", "Al", "Al", "Al", "Al", "Al", "Al", "Al", "Al", "Al", "Al", "Al", "Al", "Al", "Al", "Al", "Al", "Al", "Al", "Al", "Al", "Al", "Al", "Al", "Al", "Al", "Al", "Al", "Al", "Al", "Al", "Al", "Al", "Al", "Al", "Al", "Al", "Al", "Al", "Al", "Al", "Al", "Al", "Al", "Al", "Al", "Al", "Al"], "positions_angstrom": [[1.502, 1.522, 5.5], [1.502, 6.755, 5.5], [6.633, 1.522, 5.5], [6.633, 6.755, 5.5], [3.831, 4.196, 5.853], [3.831, 9.428, 5.853], [8.961, 4.196, 5.853], [8.961, 9.428, 5.853], [0.28, 0.241, 6.418], [0.28, 5.473, 6.418], [5.411, 0.241, 6.418], [5.411, 5.473, 6.418], [2.656, 2.786, 6.655], [2.656, 8.018, 6.655], [7.787, 2.786, 6.655], [7.787, 8.018, 6.655], [4.166, 1.551, 7.164], [4.166, 6.784, 7.164], [9.296, 1.551, 7.164], [9.296, 6.784, 7.164], [1.073, 3.913, 7.59], [1.073, 9.145, 7.59], [6.204, 3.913, 7.59], [6.204, 9.145, 7.59], [1.43, 1.223, 8.071], [1.43, 6.456, 8.071], [6.561, 1.223, 8.071], [6.561, 6.456, 8.071], [3.413, 3.55, 8.598], [3.413, 8.782, 8.598], [8.543, 3.55, 8.598], [8.543, 8.782, 8.598], [5.085, 2.394, 9.004], [5.085, 7.626, 9.004], [10.216, 2.394, 9.004], [10.216, 7.626, 9.004], [2.214, 4.996, 9.369], [2.214, 10.229, 9.369], [7.345, 4.996, 9.369], [7.345, 10.229, 9.369], [3.872, 0.945, 9.763], [3.872, 6.177, 9.763], [9.002, 0.945, 9.763], [9.002, 6.177, 9.763], [0.624, 3.881, 10.402], [0.624, 9.114, 10.402], [5.754, 3.881, 10.402], [5.754, 9.114, 10.402], [1.068, 1.331, 10.694], [1.069, 6.563, 10.713], [6.216, 1.335, 10.706], [6.234, 6.575, 10.697], [2.987, 4.296, 11.284], [2.99, 9.523, 11.242], [8.109, 4.293, 11.27], [8.129, 9.503, 11.245], [4.68, 0.175, 11.645], [4.659, 5.476, 11.662], [9.763, 0.234, 11.672], [9.757, 5.484, 11.683], [1.748, 2.85, 12.014], [1.758, 8.087, 12.03], [6.887, 2.848, 12.056], [6.938, 8.061, 12.073], [3.406, 1.596, 12.398], [3.487, 6.98, 12.319], [8.563, 1.694, 12.452], [8.587, 6.894, 12.533], [0.246, 4.015, 12.947], [0.281, 9.264, 12.981], [5.299, 3.934, 13.008], [5.435, 9.203, 12.985], [0.672, 1.375, 13.383], [0.689, 6.612, 13.478], [5.848, 1.292, 13.424], [5.806, 6.493, 13.377], [2.514, 3.463, 13.951], [2.649, 8.839, 13.868], [7.683, 3.648, 13.928], [7.883, 8.957, 13.885], [4.176, 2.352, 14.219], [4.231, 7.655, 14.264], [9.389, 2.572, 14.296], [9.374, 7.699, 14.472], [1.525, 5.106, 14.649], [1.522, 10.349, 14.544], [6.385, 4.954, 14.717], [6.673, 10.282, 14.704], [3.394, 0.703, 15.163], [3.312, 6.019, 14.87], [8.358, 1.068, 15.233], [7.923, 6.305, 15.196], [5.039, 3.54, 15.608], [5.483, 8.778, 15.493], [-0.161, 4.119, 15.455], [0.206, 9.219, 15.544], [12.562, 4.929, 17.529], [9.814, 4.118, 17.236], [17.412, 3.614, 17.566], [14.663, 3.114, 17.327], [13.099, 7.884, 17.509], [10.55, 6.855, 17.329], [7.815, 6.348, 17.026], [15.328, 5.87, 17.524], [13.696, 10.773, 17.019], [10.912, 9.668, 17.298], [8.228, 9.054, 17.52], [15.766, 8.59, 17.284], [11.517, 1.937, 17.321], [8.781, 11.712, 17.068], [16.38, 11.341, 17.526], [14.055, 4.453, 19.683], [11.275, 3.713, 19.612], [8.614, 3.02, 19.682], [16.036, 2.421, 19.684], [14.693, 7.321, 19.693], [11.963, 6.544, 19.683], [9.231, 5.789, 19.535], [16.789, 5.189, 19.708], [15.318, 10.057, 19.627], [12.613, 9.407, 19.669], [9.908, 8.568, 19.62], [17.387, 7.902, 19.623], [13.325, 12.131, 19.533], [10.541, 11.37, 19.632], [7.834, 10.767, 19.657], [15.606, 3.978, 21.89], [12.869, 3.28, 21.89], [10.133, 2.582, 21.89], [7.396, 1.885, 21.89], [16.29, 6.768, 21.89], [13.553, 6.071, 21.89], [10.817, 5.373, 21.89], [8.081, 4.675, 21.89], [16.974, 9.559, 21.89], [14.237, 8.861, 21.89], [11.501, 8.164, 21.89], [8.765, 7.466, 21.89], [14.922, 11.652, 21.89], [12.185, 10.954, 21.89], [9.449, 10.256, 21.89], [12.413, 4.908, 24.193], [9.677, 4.21, 24.193], [17.202, 3.512, 24.193], [14.465, 2.815, 24.193], [13.097, 7.698, 24.193], [10.361, 7.001, 24.193], [7.625, 6.303, 24.193], [15.15, 5.605, 24.193], [13.781, 10.489, 24.193], [11.045, 9.791, 24.193], [8.309, 9.094, 24.193], [15.834, 8.396, 24.193], [11.729, 2.117, 24.193], [8.993, 11.884, 24.193], [16.518, 11.187, 24.193]]}, "notes_on_the_results": {"warnings": ["By PET-MAD's energies of known phases, these two would react, by 0.25 eV an atom. This is their contact before any new phase has grown."]}, "run_times": ["search of a film's placings with PET-MAD (156 atoms): 165 s on 16 vCPUs (AMD EPYC).", "r²SCAN+rVV10 relaxation of a slab, 5 runs (60 to 156 atoms): 66 to 1,283 s each on 16 vCPUs (Intel Xeon).", "r²SCAN+rVV10 levels of a slab (156 atoms): 205 s on 16 vCPUs (Intel Xeon)."]}